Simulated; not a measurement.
{"series": "Bi on Al's site in different crystals, at a charge of +2, as a scatterer of heat", "what_changes": "the host, in order of its own conductivity", "about": "These values are gathered from the members' own records, and the series may have further members that aren't given here. A pair of members is compared in the methods that have both. The methods disagree on it if two put it in opposite orders, each by more than any stated margin, and it's otherwise too close to tell if one is within that margin. Signs are counted likewise. A percentage is null where the mean size is within the margin. Agreement between methods doesn't show that they're right.", "quantities": [{"quantity": "the thermal resistivity that 1e20 defects per cm³ add at 300 K, in m K/kW", "methods_and_checks": ["Each value is from VASP's force constants in that method, our T-matrix for one defect, and phono3py's Boltzmann equation, with our own sum over the three lowest branches. HSE06 and PBEsol take part of their force constants from r²SCAN, so the three aren't independent. Scattering by free carriers is left out, and for dopants that give them the measured added resistivity is typically four times r²SCAN's. For other impurities r²SCAN's is typically off by a factor of 1.6, either way. Both missed our pass mark of 1.5. Defects nearly always lower the conductivity, so the tally of signs says little here."], "members": [{"member": "Al2O3", "r²SCAN": 14.7, "HSE06": 15.0, "PBEsol": 15.2}, {"member": "AlN", "r²SCAN": 6.77, "HSE06": 6.82, "PBEsol": 7.21}], "agreement": {"all methods": {"on_each_member's_sign": {"agree": 2, "disagree": 0}, "on_each_pair's_order": {"agree": 1, "disagree": 0}}, "HSE06 against r²SCAN": {"on_each_member's_sign": {"agree": 2, "disagree": 0}, "on_each_pair's_order": {"agree": 1, "disagree": 0}, "mean_difference": 0.175, "mean_absolute_difference_as_percent_of_the_mean_size": 1.6, "mean_absolute_difference_in_changes_between_members_as_percent_of_their_mean_size": 3.2}, "PBEsol against r²SCAN": {"on_each_member's_sign": {"agree": 2, "disagree": 0}, "on_each_pair's_order": {"agree": 1, "disagree": 0}, "mean_difference": 0.47, "mean_absolute_difference_as_percent_of_the_mean_size": 4.4, "mean_absolute_difference_in_changes_between_members_as_percent_of_their_mean_size": 0.8}}}, {"quantity": "the fall in the conductivity, as a mean over directions, at 300 K with 1e20 defects per cm³, in per cent", "methods_and_checks": ["Each value is from VASP's force constants in that method, our T-matrix for one defect, and phono3py's Boltzmann equation, with our own sum over the three lowest branches. HSE06 and PBEsol take part of their force constants from r²SCAN, so the three aren't independent. Scattering by free carriers is left out, and for dopants that give them the measured added resistivity is typically four times r²SCAN's. For other impurities r²SCAN's is typically off by a factor of 1.6, either way. Both missed our pass mark of 1.5. Defects nearly always lower the conductivity, so the tally of signs says little here."], "members": [{"member": "Al2O3", "r²SCAN": 36.4, "HSE06": 35.5, "PBEsol": 35.4}, {"member": "AlN", "r²SCAN": 69.7, "HSE06": 69.5, "PBEsol": 69.0}], "agreement": {"margin": 1.0, "all methods": {"on_each_member's_sign": {"agree": 2, "disagree": 0}, "on_each_pair's_order": {"agree": 1, "disagree": 0}}, "HSE06 against r²SCAN": {"on_each_member's_sign": {"agree": 2, "disagree": 0}, "on_each_pair's_order": {"agree": 1, "disagree": 0}, "mean_difference": -0.55, "mean_absolute_difference_as_percent_of_the_mean_size": 1.0, "mean_absolute_difference_in_changes_between_members_as_percent_of_their_mean_size": 2.1}, "PBEsol against r²SCAN": {"on_each_member's_sign": {"agree": 2, "disagree": 0}, "on_each_pair's_order": {"agree": 1, "disagree": 0}, "mean_difference": -0.85, "mean_absolute_difference_as_percent_of_the_mean_size": 1.6, "mean_absolute_difference_in_changes_between_members_as_percent_of_their_mean_size": 0.9}}}, {"quantity": "the guest's mean stiffness against being moved alone, as a change in per cent from that of the atom that it replaces", "methods_and_checks": ["Each value is from VASP's force constants in that method, our T-matrix for one defect, and phono3py's Boltzmann equation, with our own sum over the three lowest branches. HSE06 and PBEsol take part of their force constants from r²SCAN, so the three aren't independent. Scattering by free carriers is left out, and for dopants that give them the measured added resistivity is typically four times r²SCAN's. For other impurities r²SCAN's is typically off by a factor of 1.6, either way. Both missed our pass mark of 1.5."], "members": [{"member": "Al2O3", "r²SCAN": 88.0, "HSE06": 97.0, "PBEsol": 85.0}, {"member": "AlN", "r²SCAN": 35.0, "HSE06": 42.0, "PBEsol": 34.0}], "agreement": {"margin": 2.0, "all methods": {"on_each_member's_sign": {"agree": 2, "disagree": 0}, "on_each_pair's_order": {"agree": 1, "disagree": 0}}, "HSE06 against r²SCAN": {"on_each_member's_sign": {"agree": 2, "disagree": 0}, "on_each_pair's_order": {"agree": 1, "disagree": 0}, "mean_difference": 8.0, "mean_absolute_difference_as_percent_of_the_mean_size": 13.0, "mean_absolute_difference_in_changes_between_members_as_percent_of_their_mean_size": 3.8}, "PBEsol against r²SCAN": {"on_each_member's_sign": {"agree": 2, "disagree": 0}, "on_each_pair's_order": {"agree": 1, "disagree": 0}, "mean_difference": -2.0, "mean_absolute_difference_as_percent_of_the_mean_size": 3.3, "mean_absolute_difference_in_changes_between_members_as_percent_of_their_mean_size": 3.8}}}]}